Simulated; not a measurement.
{"material": "amorphous Ga₀.₉Y₀.₁O₁.₅ on monolayer WSe₂", "family": "amorphous insulators on monolayer channels", "design": {"channel": "WSe2", "host": "Ga", "guest": "Y", "share": 0.1, "nitrogen": 0}, "what": "one periodic stack of amorphous Ga₀.₉Y₀.₁O₁.₅ and monolayer WSe₂, with two interfaces", "formula": "Ga52W12Y6H8O91Se24", "method": "A stack is periodic, with one perfect trigonal prismatic sheet of 12 formula units between the two faces of a film of the insulator. The film was melted and quenched alone by the learned potential PET-MAD, with every mass set to 25 u, and four hydrogens on each face, which extra anions balance (two H₂O in an oxide). Restraints kept it within 21 Å, the anions apart, and each hydrogen on an anion near its face. That potential, with D3's dispersion, laid the sheet on the film and set the stack's height. Then r²SCAN+rVV10 relaxed its atoms for up to about eight steps at Γ, and r²SCAN at one other k-point lined up the sheet and the film's middle by the potentials at their atoms. The insulator's edges are medians over 6 cells of the glass alone, which PET-MAD quenched and r²SCAN relaxed. They are from PBE0 with 1/ε∞ of exact exchange, in one snapshot of PET-MAD's zero-point and 300 K vibrations. The sheet is cut from the 2H crystal, as r²SCAN+rVV10 relaxes that. Its edges are the free sheet's in HSE06, each moved as spin–orbit coupling moves r²SCAN's. The code is our DFT code, but for the crystal, the spin–orbit shifts and the glass's ε∞, which are VASP's.", "check_against_measurements": {"summary": "This method failed its check, against 20 barriers for holes by photoemission on MoS₂ and WS₂ of one or more layers. A change of insulator was 1.31 eV off (root mean square), where 0.5 was allowed and predicting no change gives 1.28. The values were 1.0 eV off, and the worst, one each of TiO₂ and ZnO, 2.5 eV. Three changes of channel on silica were 0.95 eV off, against 0.57. Six conduction edges by internal photoemission were from 0.4 eV too low to 1.4 eV too high. These figures are from before hydrogen was tethered to the anions in the melt. The channel's gap, which the barrier for electrons subtracts, is unchecked, as are the density, the permittivity and the bonds.", "properties": {}}, "caveats": ["The barriers rest on the dipoles of the film's faces, which the potential and the assumed amount of hydrogen set, and the standard errors leave that out. The potential feels no long-range field, and nothing keeps a film unpolarised. So a stack's barriers are for the film's middle, between faces whose own can differ by 2 eV. An insulator that is grown on a sheet may meet it quite differently, and its screening of the sheet's gap isn't included.", "A stack has a gap if r²SCAN gives it over 0.3 eV at its one k-point. The others are averaged in, and the mean is unsound if they are the majority.", "By our own rule, a cell is partly crystallised if its cations' strongest Bragg peak is over half a perfect crystal's. Glassy ones have 0.15 to 0.4 of it, and some lie between.", "The hybrid's gaps of these glasses can miss those of real films by about 2 eV either way. Silica's is 9.9 eV against a measured 8.9 (Afanas'ev and Stesmans, 2000).", "The quick quench leaves defects in some films, such as molecules of water, or silicon with under four anions."], "this_stack": {"electron_barrier_ev": 0.153, "hole_barrier_ev": 2.959, "r2scan_gap_at_one_k_point_ev": 1.982}, "mean_of_all_stacks": {"electron_barrier_ev": -0.143, "hole_barrier_ev": 3.255, "percent_with_a_gap": 100.0}, "partly_crystallised": false, "strongest_bragg_peak_of_the_cations": 0.175, "closest_pair_across_without_hydrogen": {"atoms": "Se–O", "angstrom": 2.83}, "hydrogens_on_no_anion": 0, "quench_ps": 15.3, "structure_from_learned_potential": {"lattice_angstrom": [[11.424, 0.0, 0.0], [-5.712, 9.894, 0.0], [0.0, 0.0, 27.35]], "sites_fractional": [["W", 0.1471, 0.6449, 0.0639], ["Se", 0.8156, 0.3119, 0.0033], ["Se", 0.8134, 0.3104, 0.1247], ["W", 0.3139, 0.9797, 0.0627], ["Se", 0.9808, 0.6441, 0.003], ["Se", 0.9815, 0.6451, 0.1248], ["W", 0.1484, 0.1446, 0.0634], ["Se", 0.8143, 0.8105, 0.0031], ["Se", 0.8154, 0.8122, 0.1251], ["W", 0.3155, 0.4777, 0.0642], ["Se", 0.9813, 0.1455, 0.0033], ["Se", 0.9815, 0.144, 0.1245], ["W", 0.4814, 0.8108, 0.0632], ["Se", 0.1473, 0.4768, 0.0043], ["Se", 0.1486, 0.4794, 0.1249], ["W", 0.4808, 0.3109, 0.0637], ["Se", 0.146, 0.9776, 0.0019], ["Se", 0.1483, 0.9782, 0.1243], ["W", 0.6495, 0.6441, 0.0646], ["Se", 0.3149, 0.3122, 0.0028], ["Se", 0.3143, 0.3106, 0.1248], ["W", 0.8145, 0.9775, 0.0638], ["Se", 0.4841, 0.6434, 0.0041], ["Se", 0.4822, 0.6455, 0.1246], ["W", 0.6475, 0.1445, 0.0634], ["Se", 0.3141, 0.8113, 0.0029], ["Se", 0.3149, 0.814, 0.1232], ["W", 0.8145, 0.4781, 0.0641], ["Se", 0.4819, 0.1458, 0.0021], ["Se", 0.4807, 0.1439, 0.1241], ["W", 0.981, 0.8111, 0.0638], ["Se", 0.648, 0.4779, 0.0032], ["Se", 0.6476, 0.4765, 0.1251], ["W", 0.9809, 0.3112, 0.0646], ["Se", 0.6483, 0.9776, 0.0026], ["Se", 0.6457, 0.9763, 0.1234], ["O", 0.4695, 0.0381, 0.6089], ["O", 0.3846, 0.0511, 0.3706], ["O", 0.262, 0.1177, 0.8846], ["O", 0.2346, 0.9162, 0.8061], ["O", 0.2401, 0.788, 0.3021], ["Ga", 0.3178, 0.8136, 0.4451], ["O", 0.7909, 0.1896, 0.8056], ["Ga", 0.105, 0.1244, 0.7559], ["O", 0.9856, 0.1689, 0.6336], ["O", 0.4945, 0.3902, 0.8416], ["Ga", 0.4193, 0.097, 0.3037], ["Ga", 0.8915, 0.8621, 0.5704], ["Ga", 0.4017, 0.1102, 0.6492], ["O", 0.3241, 0.6166, 0.9209], ["O", 0.9575, 0.7973, 0.2524], ["O", 0.5577, 0.065, 0.7363], ["Ga", 0.6146, 0.9207, 0.4915], ["O", 0.3715, 0.7346, 0.3986], ["Ga", 0.4812, 0.4243, 0.6773], ["O", 0.2538, 0.1011, 0.6169], ["O", 0.7296, 0.4139, 0.7867], ["O", 0.7707, 0.0944, 0.2139], ["O", 0.6016, 0.7913, 0.4495], ["O", 0.8011, 0.4527, 0.4947], ["O", 0.2313, 0.7309, 0.5019], ["O", 0.7429, 0.7697, 0.7162], ["O", 0.9652, 0.6751, 0.3251], ["O", 0.0479, 0.5753, 0.7517], ["Y", 0.4657, 0.421, 0.339], ["Ga", 0.8779, 0.2053, 0.7492], ["O", 0.3543, 0.7057, 0.2161], ["Ga", 0.1244, 0.7245, 0.7934], ["Ga", 0.7659, 0.3356, 0.4385], ["O", 0.5074, 0.8332, 0.5455], ["O", 0.0167, 0.3805, 0.5547], ["O", 0.2066, 0.5032, 0.3028], ["Ga", 0.3866, 0.2006, 0.8388], ["O", 0.5012, 0.4813, 0.7433], ["O", 0.8652, 0.058, 0.4005], ["Ga", 0.9196, 0.4691, 0.5428], ["Ga", 0.6795, 0.5048, 0.8299], ["O", 0.015, 0.7902, 0.7471], ["Ga", 0.3562, 0.5903, 0.2613], ["O", 0.7721, 0.1931, 0.63], ["Ga", 0.7201, 0.384, 0.3194], ["O", 0.2283, 0.4467, 0.4164], ["O", 0.427, 0.5881, 0.8124], ["O", 0.4934, 0.0214, 0.2617], ["O", 0.6927, 0.5286, 0.3002], ["O", 0.0936, 0.9449, 0.3403], ["O", 0.3135, 0.8066, 0.7383], ["Ga", 0.7072, 0.735, 0.6488], ["Ga", 0.9231, 0.6235, 0.6273], ["O", 0.2983, 0.564, 0.7228], ["Ga", 0.9701, 0.0101, 0.3561], ["O", 0.0811, 0.44, 0.6604], ["O", 0.1138, 0.0844, 0.411], ["Ga", 0.3781, 0.9896, 0.7605], ["Ga", 0.6144, 0.9458, 0.7221], ["Ga", 0.9081, 0.1502, 0.4614], ["Y", 0.202, 0.6617, 0.6769], ["O", 0.197, 0.875, 0.4354], ["O", 0.3957, 0.3495, 0.4217], ["O", 0.485, 0.141, 0.8073], ["O", 0.0652, 0.9637, 0.5449], ["Ga", 0.8757, 0.8148, 0.764], ["Ga", 0.2096, 0.2711, 0.4167], ["Ga", 0.5267, 0.0997, 0.4157], ["Y", 0.1037, 0.943, 0.8535], ["Ga", 0.869, 0.489, 0.7398], ["O", 0.5528, 0.5773, 0.6422], ["O", 0.2582, 0.0278, 0.2677], ["O", 0.8469, 0.4323, 0.6064], ["Ga", 0.3248, 0.6844, 0.545], ["O", 0.7043, 0.1763, 0.3975], ["Ga", 0.9495, 0.6161, 0.3875], ["Ga", 0.596, 0.6647, 0.7604], ["Y", 0.0632, 0.7957, 0.5021], ["O", 0.3215, 0.7206, 0.6102], ["O", 0.0906, 0.7603, 0.6546], ["Ga", 0.116, 0.9, 0.6944], ["Ga", 0.1584, 0.3598, 0.5295], ["O", 0.8033, 0.3064, 0.7188], ["O", 0.5794, 0.5051, 0.4852], ["Ga", 0.108, 0.8349, 0.2949], ["Ga", 0.7957, 0.044, 0.6447], ["O", 0.3018, 0.0218, 0.705], ["O", 0.5494, 0.8001, 0.7629], ["O", 0.0753, 0.0401, 0.6951], ["Ga", 0.7239, 0.3266, 0.6573], ["O", 0.58, 0.2557, 0.4502], ["O", 0.8017, 0.0442, 0.7149], ["O", 0.9111, 0.6845, 0.4403], ["O", 0.8069, 0.5208, 0.6826], ["O", 0.7764, 0.2719, 0.2957], ["Ga", 0.2244, 0.1278, 0.5511], ["Y", 0.4437, 0.5763, 0.4468], ["Ga", 0.8249, 0.1623, 0.3531], ["O", 0.0938, 0.2391, 0.4767], ["Ga", 0.2084, 0.0009, 0.3935], ["Ga", 0.2907, 0.5612, 0.8594], ["O", 0.2451, 0.2888, 0.3429], ["O", 0.2461, 0.6691, 0.8237], ["Ga", 0.7626, 0.5956, 0.4843], ["O", 0.1034, 0.6012, 0.3916], ["Ga", 0.4755, 0.3189, 0.4758], ["O", 0.5345, 0.6069, 0.3737], ["O", 0.987, 0.3273, 0.36], ["O", 0.3071, 0.5289, 0.5179], ["Ga", 0.065, 0.4335, 0.4142], ["O", 0.686, 0.0095, 0.322], ["O", 0.781, 0.5468, 0.8855], ["O", 0.8132, 0.8366, 0.3394], ["O", 0.9246, 0.3317, 0.456], ["O", 0.4416, 0.7387, 0.3071], ["Ga", 0.3752, 0.4085, 0.7972], ["Ga", 0.3938, 0.8349, 0.2624], ["O", 0.22, 0.3788, 0.8461], ["O", 0.0068, 0.6471, 0.5615], ["Ga", 0.1795, 0.396, 0.7026], ["O", 0.8557, 0.7365, 0.6205], ["Ga", 0.1103, 0.3138, 0.32], ["O", 0.7322, 0.6779, 0.8037], ["O", 0.78, 0.8993, 0.6078], ["O", 0.5302, 0.2742, 0.3148], ["O", 0.4254, 0.4765, 0.2595], ["O", 0.0212, 0.7212, 0.8497], ["Ga", 0.8249, 0.7043, 0.3069], ["Ga", 0.3619, 0.6926, 0.7715], ["Ga", 0.4844, 0.8907, 0.608], ["Ga", 0.9558, 0.3139, 0.6179], ["O", 0.5976, 0.8967, 0.6572], ["O", 0.7781, 0.0619, 0.5055], ["O", 0.2756, 0.2205, 0.7851], ["O", 0.062, 0.2618, 0.7459], ["O", 0.2826, 0.325, 0.6775], ["Y", 0.617, 0.8225, 0.3683], ["Ga", 0.2556, 0.6594, 0.3457], ["Ga", 0.6842, 0.1019, 0.2674], ["O", 0.9843, 0.9828, 0.7971], ["O", 0.795, 0.4456, 0.3826], ["Ga", 0.6603, 0.2193, 0.7811], ["O", 0.4884, 0.9622, 0.4576], ["O", 0.1989, 0.2663, 0.574], ["O", 0.5387, 0.2918, 0.6638], ["O", 0.9771, 0.1343, 0.3078], ["O", 0.8419, 0.752, 0.5177], ["Ga", 0.1518, 0.1768, 0.6404], ["O", 0.3418, 0.169, 0.5031], ["H", 0.2127, 0.0763, 0.2778], ["H", 0.9598, 0.8724, 0.2353], ["H", 0.8605, 0.1196, 0.225], ["H", 0.5037, 0.5052, 0.239], ["H", 0.9398, 0.6426, 0.8634], ["H", 0.3234, 0.7004, 0.923], ["H", 0.7596, 0.4694, 0.9056], ["H", 0.2047, 0.3156, 0.8722]]}, "structure_after_r2scan": {"lattice_angstrom": [[11.424, 0.0, 0.0], [-5.712, 9.894, 0.0], [0.0, 0.0, 27.35]], "sites_fractional": [["W", 0.1255, 0.6236, 0.0679], ["Se", 0.793, 0.2905, 0.0073], ["Se", 0.7917, 0.2894, 0.1295], ["W", 0.2924, 0.9587, 0.0668], ["Se", 0.9587, 0.6231, 0.0069], ["Se", 0.9596, 0.624, 0.1293], ["W", 0.126, 0.124, 0.0673], ["Se", 0.7925, 0.7906, 0.0071], ["Se", 0.7935, 0.7913, 0.1294], ["W", 0.293, 0.4571, 0.068], ["Se", 0.9583, 0.1242, 0.007], ["Se", 0.9603, 0.1233, 0.1289], ["W", 0.4589, 0.7898, 0.0676], ["Se", 0.1249, 0.4557, 0.0074], ["Se", 0.127, 0.4582, 0.1295], ["W", 0.4592, 0.2904, 0.0677], ["Se", 0.1242, 0.9566, 0.006], ["Se", 0.1264, 0.9578, 0.1284], ["W", 0.6273, 0.6235, 0.0684], ["Se", 0.293, 0.2914, 0.0064], ["Se", 0.2921, 0.2898, 0.1288], ["W", 0.792, 0.9573, 0.0682], ["Se", 0.4618, 0.6229, 0.0074], ["Se", 0.4603, 0.624, 0.1288], ["W", 0.6253, 0.1232, 0.0679], ["Se", 0.292, 0.7907, 0.0068], ["Se", 0.2925, 0.7932, 0.1278], ["W", 0.7927, 0.4568, 0.0684], ["Se", 0.4604, 0.1252, 0.0062], ["Se", 0.4583, 0.1233, 0.1287], ["W", 0.9592, 0.7903, 0.0679], ["Se", 0.6267, 0.4572, 0.0071], ["Se", 0.6255, 0.4561, 0.1294], ["W", 0.9593, 0.2904, 0.0687], ["Se", 0.6257, 0.9568, 0.0067], ["Se", 0.6233, 0.9552, 0.1288], ["O", 0.4723, 0.0434, 0.6087], ["O", 0.3925, 0.0535, 0.368], ["O", 0.2632, 0.122, 0.8822], ["O", 0.2366, 0.9203, 0.805], ["O", 0.248, 0.7931, 0.3011], ["Ga", 0.3237, 0.8173, 0.4429], ["O", 0.7934, 0.1951, 0.8042], ["Ga", 0.1103, 0.1321, 0.7549], ["O", 0.9912, 0.1778, 0.6338], ["O", 0.4984, 0.3969, 0.8403], ["Ga", 0.4281, 0.0999, 0.3011], ["Ga", 0.8964, 0.8668, 0.5682], ["Ga", 0.4072, 0.1173, 0.6494], ["O", 0.3081, 0.613, 0.9225], ["O", 0.9631, 0.8, 0.2509], ["O", 0.563, 0.0744, 0.7347], ["Ga", 0.619, 0.9261, 0.4901], ["O", 0.3784, 0.7381, 0.397], ["Ga", 0.4844, 0.4301, 0.6771], ["O", 0.2607, 0.1097, 0.617], ["O", 0.7333, 0.4208, 0.7853], ["O", 0.7812, 0.0722, 0.2187], ["O", 0.6059, 0.7949, 0.449], ["O", 0.8018, 0.454, 0.4947], ["O", 0.2367, 0.7344, 0.4998], ["O", 0.7493, 0.7766, 0.7139], ["O", 0.974, 0.6827, 0.3243], ["O", 0.0531, 0.5845, 0.7512], ["Y", 0.4719, 0.4231, 0.3384], ["Ga", 0.8819, 0.2119, 0.7481], ["O", 0.3592, 0.7067, 0.2153], ["Ga", 0.1272, 0.7285, 0.7949], ["Ga", 0.772, 0.3413, 0.4375], ["O", 0.5115, 0.8397, 0.5443], ["O", 0.0222, 0.3859, 0.554], ["O", 0.2121, 0.5061, 0.3017], ["Ga", 0.3894, 0.2078, 0.8372], ["O", 0.5041, 0.4886, 0.7428], ["O", 0.8748, 0.0638, 0.4001], ["Ga", 0.9255, 0.4744, 0.5412], ["Ga", 0.6831, 0.5123, 0.8286], ["O", 0.0181, 0.7969, 0.7462], ["Ga", 0.3623, 0.5916, 0.2602], ["O", 0.7765, 0.1993, 0.6293], ["Ga", 0.7266, 0.3863, 0.3173], ["O", 0.2343, 0.4505, 0.4163], ["O", 0.431, 0.5974, 0.8133], ["O", 0.5022, 0.023, 0.26], ["O", 0.7004, 0.5323, 0.2999], ["O", 0.1027, 0.9525, 0.3377], ["O", 0.3275, 0.817, 0.7363], ["Ga", 0.7124, 0.7407, 0.6469], ["Ga", 0.929, 0.6295, 0.6256], ["O", 0.3024, 0.5707, 0.723], ["Ga", 0.977, 0.0137, 0.3551], ["O", 0.0875, 0.4493, 0.6597], ["O", 0.1219, 0.0881, 0.4099], ["Ga", 0.3827, 0.9957, 0.7602], ["Ga", 0.6168, 0.9525, 0.7206], ["Ga", 0.9139, 0.1559, 0.4605], ["Y", 0.2083, 0.671, 0.6769], ["O", 0.204, 0.8801, 0.4332], ["O", 0.4002, 0.3527, 0.4216], ["O", 0.4884, 0.147, 0.8066], ["O", 0.0727, 0.9683, 0.5451], ["Ga", 0.8801, 0.8235, 0.7625], ["Ga", 0.2148, 0.2749, 0.4155], ["Ga", 0.5347, 0.1039, 0.4132], ["Y", 0.1045, 0.9481, 0.8531], ["Ga", 0.8743, 0.4977, 0.7388], ["O", 0.5556, 0.5841, 0.6425], ["O", 0.2673, 0.0281, 0.2646], ["O", 0.8547, 0.4386, 0.6054], ["Ga", 0.3291, 0.6893, 0.544], ["O", 0.7144, 0.1813, 0.3982], ["Ga", 0.9565, 0.6193, 0.3858], ["Ga", 0.6024, 0.6724, 0.7579], ["Y", 0.0714, 0.8033, 0.5001], ["O", 0.3247, 0.7274, 0.6092], ["O", 0.0942, 0.7674, 0.6537], ["Ga", 0.1205, 0.907, 0.6942], ["Ga", 0.1625, 0.3644, 0.5284], ["O", 0.8118, 0.3161, 0.7175], ["O", 0.5857, 0.5097, 0.4848], ["Ga", 0.1157, 0.8402, 0.2928], ["Ga", 0.8016, 0.0508, 0.644], ["O", 0.306, 0.0282, 0.7049], ["O", 0.5568, 0.8073, 0.7615], ["O", 0.0803, 0.0475, 0.6941], ["Ga", 0.7306, 0.3346, 0.6566], ["O", 0.5844, 0.2612, 0.4466], ["O", 0.8049, 0.0506, 0.714], ["O", 0.9192, 0.6838, 0.4399], ["O", 0.8125, 0.5282, 0.6813], ["O", 0.7809, 0.2715, 0.2943], ["Ga", 0.2309, 0.1332, 0.5509], ["Y", 0.4493, 0.5794, 0.4463], ["Ga", 0.8314, 0.1659, 0.3528], ["O", 0.0989, 0.2421, 0.4762], ["Ga", 0.2168, 0.0061, 0.3909], ["Ga", 0.2933, 0.5693, 0.8598], ["O", 0.2504, 0.2939, 0.3423], ["O", 0.2516, 0.6781, 0.8229], ["Ga", 0.7692, 0.6013, 0.4835], ["O", 0.111, 0.6061, 0.3901], ["Ga", 0.4827, 0.3235, 0.475], ["O", 0.5409, 0.6084, 0.3736], ["O", 0.9934, 0.3317, 0.3594], ["O", 0.3121, 0.5331, 0.5176], ["Ga", 0.0721, 0.4389, 0.4133], ["O", 0.6871, 0.0122, 0.3242], ["O", 0.7834, 0.5552, 0.8843], ["O", 0.8202, 0.8405, 0.3385], ["O", 0.9319, 0.3389, 0.4556], ["O", 0.4487, 0.7403, 0.3057], ["Ga", 0.379, 0.418, 0.7972], ["Ga", 0.4006, 0.8369, 0.261], ["O", 0.2241, 0.3878, 0.8445], ["O", 0.0114, 0.653, 0.5594], ["Ga", 0.1843, 0.4038, 0.7021], ["O", 0.8528, 0.7335, 0.616], ["Ga", 0.1152, 0.3177, 0.3187], ["O", 0.7368, 0.6846, 0.8015], ["O", 0.7889, 0.9069, 0.6071], ["O", 0.5367, 0.2772, 0.3129], ["O", 0.4291, 0.476, 0.2593], ["O", 0.0247, 0.7258, 0.8502], ["Ga", 0.8319, 0.7085, 0.3054], ["Ga", 0.3692, 0.7006, 0.7715], ["Ga", 0.4883, 0.8967, 0.6066], ["Ga", 0.9608, 0.3221, 0.6176], ["O", 0.6026, 0.9041, 0.6556], ["O", 0.7829, 0.0668, 0.5043], ["O", 0.281, 0.2296, 0.7835], ["O", 0.0658, 0.2683, 0.7448], ["O", 0.2875, 0.333, 0.6766], ["Y", 0.6225, 0.8237, 0.3677], ["Ga", 0.2625, 0.6631, 0.3441], ["Ga", 0.6917, 0.0996, 0.2671], ["O", 0.989, 0.9906, 0.7958], ["O", 0.8021, 0.4487, 0.3806], ["Ga", 0.6634, 0.2264, 0.7802], ["O", 0.4938, 0.9671, 0.456], ["O", 0.2016, 0.27, 0.573], ["O", 0.5444, 0.2994, 0.6631], ["O", 0.9807, 0.1377, 0.3073], ["O", 0.8496, 0.7631, 0.5138], ["Ga", 0.157, 0.1844, 0.6396], ["O", 0.352, 0.1756, 0.5042], ["H", 0.2242, 0.0818, 0.2695], ["H", 0.9625, 0.8694, 0.231], ["H", 0.8642, 0.0883, 0.2345], ["H", 0.4995, 0.496, 0.2357], ["H", 0.9423, 0.6485, 0.8642], ["H", 0.3055, 0.6958, 0.9261], ["H", 0.7576, 0.4811, 0.9066], ["H", 0.1992, 0.3197, 0.8695]]}, "definitions": "The barrier for holes is the channel's valence edge less the insulator's, and that for electrons is the insulator's conduction edge less the channel's. By our own rule, the glass's valence edge passes over one filled level for every 20 anions, which in oxides usually puts it 0.2 to 0.7 eV under the highest, and with nitrogen can put it further. Its conduction edge passes over up to as many empty levels that are spread over fewer than ten atoms.", "run_times": ["r²SCAN and HSE06 on the channel in our DFT code, 2 runs (3 to 12 atoms): 24 to 45 s each on 16 vCPUs (AMD EPYC, Intel Xeon).", "melt, quench and vibrations of the glass with PET-MAD, 6 runs (120 atoms): 2,027 to 2,249 s each on 4 vCPUs (AMD EPYC).", "r²SCAN relaxation of the glass in our DFT code, 6 runs (120 atoms): 120 to 262 s each on 16 vCPUs (AMD EPYC).", "levels of the glass in our DFT code, once with HSE06 and twice with dielectric-dependent PBE0, 6 runs (120 atoms): 415 to 576 s each on 16 vCPUs (AMD EPYC, Intel Xeon).", "melt and quench of the film with PET-MAD, 16 runs (157 atoms): 1,183 to 3,235 s each on 4 vCPUs (AMD EPYC, Intel Xeon).", "relaxation of the sheet on the film with PET-MAD and D3, 16 runs (193 atoms): 450 to 908 s each on 4 vCPUs (AMD EPYC).", "r²SCAN+rVV10 relaxation of the stack in our DFT code, 16 runs (193 atoms): 82 to 272 s each on 16 vCPUs (AMD EPYC, Intel Xeon)."]}